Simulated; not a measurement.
{"series": "Thermal ALD on Cu(111) with H2O2", "what_changes": "the metal's precursor", "about": "These values are gathered from the members' own records, and the series may have further members that aren't given here. A pair of members is compared in the methods that have both. The methods disagree on it if two put it in opposite orders, each by more than any stated margin, and it's otherwise too close to tell if one is within that margin. Signs are counted likewise. A percentage is null where the mean size is within the margin. Agreement between methods doesn't show that they're right.", "quantities": [{"quantity": "the lowest temperature at which the film grows, limited or not, in K", "methods_and_checks": ["Our own mean-field simulations of thermal ALD on one face of the film, every 25 °C from 50 to 650 °C, with rate constants from plane-wave DFT: rev-vdW-DF2's structures and vibrations, and each functional's single points. Doses are 10 Pa of the precursor for 2 s and 100 Pa of each co-reactant for 10 s. optB88-vdW is close kin to rev-vdW-DF2, and RPBE has no dispersion, which can give a molecule a false barrier to landing. The model has only the film's own surface and buries free carbon only where a quantity says so, so it can miss the decomposition that ends a real window. It assumes that by-products never return, so that an uphill cycle can run, that a dose of Si or B limits itself, and that just one layer of a compound film can react in a cycle, and mixes freely. It also assumes that H and a co-reactant's own species don't crowd the precursor's, though in DFT's layers they do. Many windows rest on that, so a note gives rev-vdW-DF2's value with shared crowding where it differs. Each cycle has its own list of steps, whose choice can change a carbon-bearing precursor's growth hundreds of times, and decide whether there is any. A full layer can jam, since a step's products need their whole size in it, which can give a false lack of growth. Growth counts as the film's where it's near its composition, the precursor doesn't go on depositing with its residues, and no one foreign solid stays favoured, with over one atom a nm² of its foreign elements on the face, through all the doses (in unlimited growth, the precursor's) of the last cycle, or of most of the last ones where they swing. One usually is after some dose, so a real film may be impure. Growth doesn't count as self-limited where a longer dose of the precursor, or of a co-reactant with Al or Zn, was found to raise the deposit steeply, to several layers. All four functionals put every checked deposition from a halide, a carbonyl or RuO4 too far uphill, by about half of its enthalpy's mean size, so a lack of growth, or etching, may be false even where they agree. This model missed our pass mark against published processes (70% of each outcome right, and temperatures within 50 K, better than guessing their median and 75% in order). So did an earlier version, whose cases guided its changes. It ran at its own doses, on flat faces, and is fitted to no case, but wasn't built blind to any. Growth counted, self-limited or not, at any temperature that the paper tried, unless one foreign solid stayed favoured. The figures are rev-vdW-DF2's. Its new cases are too few for a pass. Of 6 processes that grew the metal, it grew it in 3, but all of those are just old cases with one more dose. In 6 that grew an oxide or a nitride, it grew no metal, but nothing else either. For 7 precursors, its temperatures of decomposition were a mean 219 K from the published ones (42% of the absolute temperature; +162 K with its sign), or 120 K (23%; +40 K) if their carbon can become graphite, against 85 K for guessing their median. Many of the published ones are only upper bounds, and one is disputed. On the old cases, which are no test of the changes, it grew the metal in 19 of the 24 that did (RPBE in 4, and rev-vdW-DF2 in 2 if every adsorbate crowds every other), and wrongly in 3 of the 11 that didn't. It was off by 78 K (16%; +58 K) in 18 lowest reported temperatures of growth, against 47 K for guessing, and by 267 K (50%; +255 K) in 8 of decomposition, or 126 K (24%; +37 K) with graphite, against 86 K. Temperatures outside 50 to 650 °C count as those ends, and without graphite 9 of the 15 precursors didn't decompose below 650 °C. Most of the processes that grew the metal burn the ligands of Ru, Rh or Ir, and none confirms the model's growth from a chloride, or of a silicide or an aluminide. The model also missed our pass mark on published processes for Co, Cu, Ni, Pt, W and four nitrides, with no silicide or aluminide among them. They were listed beforehand, but the model was then changed after runs on closely related cycles, and a few weren't calculated. In rev-vdW-DF2 it grew the metal in 13 of 15 that did (7 if every adsorbate crowds every other, and 4 in RPBE), though two of those were only a Cu precursor's own decomposition. The count stayed at 13 until more of nitrogen's steps were added, which made it 14, but that came after these results had been seen, so the gain is no test. It grew the metal in just 2 of 12 more that had been set aside as poorer tests. It grew a conducting nitride in 2 of 10 that did, and only from 450 °C. Of 28 that gave an oxide, another nitride or nothing, it wrongly grew the conductor in 11 (4 with that crowding), and nothing in 14. With O₂ or O₃ as the only co-reactant, all 12 processes of Co, Cu, Ni and W really gave oxides, but it gave the metal in 7. It was off by a mean 122 K (23% of the absolute temperature; +89 K with its sign) in 11 lowest reported temperatures of growth, most of all on the nitrides, against 79 K for guessing their median. In 11 temperatures of decomposition, many only bounds and none on Cu or Ni, it was off by 264 K (51%; +264 K), or 135 K (26%; +84 K) with graphite, against 66 K. Those figures count as 650 °C the 2 that didn't grow below that, and the 7 that didn't decompose (1 with graphite)."], "members": [{"member": "Cu(P(CH3)3)(acac)", "note": "None up to 923 K in rev-vdW-DF2, r²SCAN+rVV10, optB88-vdW and RPBE. The cycles already deposit from 323 K in rev-vdW-DF2 (solid C), 348 K in r²SCAN+rVV10 (solid C) and 323 K in optB88-vdW (solid C), and only the favouring of that solid keeps this from counting. How much of it would form wasn't calculated. That run has only the shared steps, and may crowd the precursor's own O, N or Si differently, so either result may be false. The precursor's carbon has no sink in the model's main runs, so any that stays shuts the face, and limits the growth by assumption. A lack of deposition by the precursor alone, or a window's upper end, is therefore no sign that it's stable. In the other limit, if its carbon can also become graphite with no barrier, which may be too easy, the precursor alone first goes on depositing at 50 °C in rev-vdW-DF2. Only bare C atoms and chains become graphite, so any other fragments can jam the face, and delay that by over 100 K. Near or below the simulated amounts of O*, DFT's layers rebuild the face or react, so their saturation is unsure, and a real face may go on reacting."}, {"member": "Cu(P(CH3)3)Cp", "note": "None up to 923 K in RPBE. The cycles already deposit from 423 K in rev-vdW-DF2 (solid C), 423 K in r²SCAN+rVV10 (solid C) and 423 K in optB88-vdW (solid C), and only the favouring of that solid keeps this from counting. How much of it would form wasn't calculated. At 300 °C rev-vdW-DF2 favours solid C after Cu(P(CH3)3)Cp, by 1.86 eV an atom; and CuO after H2O2, by 0.28 eV an atom. The model keeps such atoms on top, for another dose to remove, so a real film may be less pure, or that solid. As the precursor lands, a ligand already lets go of much of its hold on the metal, so its binding includes that, and its first barriers aren't those of the whole molecule. Whether a search finds such a form is partly chance, and can make similar precursors' binding differ by over 2 eV. The precursor's carbon has no sink in the model's main runs, so any that stays shuts the face, and limits the growth by assumption. A lack of deposition by the precursor alone, or a window's upper end, is therefore no sign that it's stable. In the other limit, if its carbon can also become graphite with no barrier, which may be too easy, the precursor alone first goes on depositing at 400 °C in rev-vdW-DF2. Only bare C atoms and chains become graphite, so any other fragments can jam the face, and delay that by over 100 K. Near or below the simulated amounts of O*, DFT's layers rebuild the face or react, so their saturation is unsure, and a real face may go on reacting.", "rev-vdW-DF2": 473.0, "r²SCAN+rVV10": 523.0, "optB88-vdW": 498.0}, {"member": "Cu(acac)2", "note": "None up to 923 K in RPBE. With shared crowding, none. The cycles already deposit from 373 K in rev-vdW-DF2 (solid C), 373 K in r²SCAN+rVV10 (solid C) and 373 K in optB88-vdW (solid C), and only the favouring of that solid keeps this from counting. How much of it would form wasn't calculated. At 250 °C rev-vdW-DF2 favours solid C after Cu(acac)2, by 1.55 eV an atom; and CuO after H2O2, by 0.22 eV an atom. The model keeps such atoms on top, for another dose to remove, so a real film may be less pure, or that solid. At 275 to 325 °C in rev-vdW-DF2; 300 to 350 °C in r²SCAN+rVV10; 325 to 350 °C in optB88-vdW the deposit rises in step with the precursor's dose, though the precursor alone deposits almost nothing. That run has only the shared steps, and may crowd the precursor's own O, N or Si differently, so either result may be false. As the precursor lands, a ligand already lets go of much of its hold on the metal, so its binding includes that, and its first barriers aren't those of the whole molecule. Whether a search finds such a form is partly chance, and can make similar precursors' binding differ by over 2 eV. The precursor's carbon has no sink in the model's main runs, so any that stays shuts the face, and limits the growth by assumption. A lack of deposition by the precursor alone, or a window's upper end, is therefore no sign that it's stable. In the other limit, if its carbon can also become graphite with no barrier, which may be too easy, the precursor alone first goes on depositing at 450 °C in rev-vdW-DF2. Only bare C atoms and chains become graphite, so any other fragments can jam the face, and delay that by over 100 K. Near or below the simulated amounts of O*, DFT's layers rebuild the face or react, so their saturation is unsure, and a real face may go on reacting.", "rev-vdW-DF2": 398.0, "r²SCAN+rVV10": 523.0, "optB88-vdW": 398.0}, {"member": "Cu(dmap)2", "note": "None up to 923 K in RPBE. With shared crowding, 698 K. The cycles already deposit from 398 K in rev-vdW-DF2 (solid C), 498 K in r²SCAN+rVV10 (solid C) and 373 K in optB88-vdW (solid C), and only the favouring of that solid keeps this from counting. How much of it would form wasn't calculated. Published ALD with this precursor runs at 80 to 175 °C, so any deposition by itself there, and the unlimited growth that follows from it, are probably false. As the precursor lands, a ligand already lets go of much of its hold on the metal, so its binding includes that, and its first barriers aren't those of the whole molecule. Whether a search finds such a form is partly chance, and can make similar precursors' binding differ by over 2 eV. The precursor's carbon has no sink in the model's main runs, so any that stays shuts the face, and limits the growth by assumption. A lack of deposition by the precursor alone, or a window's upper end, is therefore no sign that it's stable. In the other limit, if its carbon can also become graphite with no barrier, which may be too easy, the precursor alone first goes on depositing at 50 °C in rev-vdW-DF2. Only bare C atoms and chains become graphite, so any other fragments can jam the face, and delay that by over 100 K. Near or below the simulated amounts of O*, DFT's layers rebuild the face or react, so their saturation is unsure, and a real face may go on reacting.", "rev-vdW-DF2": 423.0, "r²SCAN+rVV10": 523.0, "optB88-vdW": 498.0}, {"member": "Cu(hfac)(cod)", "note": "None up to 923 K in RPBE. With shared crowding, 773 K. The cycles already deposit from 473 K in rev-vdW-DF2 (solid C), 523 K in r²SCAN+rVV10 (solid C) and 448 K in optB88-vdW (solid C), and only the favouring of that solid keeps this from counting. How much of it would form wasn't calculated. At 325 °C rev-vdW-DF2 favours solid C after Cu(hfac)(cod), by 1.33 eV an atom; and CuO after H2O2, by 0.27 eV an atom. The model keeps such atoms on top, for another dose to remove, so a real film may be less pure, or that solid. As the precursor lands, a ligand already lets go of much of its hold on the metal, so its binding includes that, and its first barriers aren't those of the whole molecule. Whether a search finds such a form is partly chance, and can make similar precursors' binding differ by over 2 eV. The precursor's carbon has no sink in the model's main runs, so any that stays shuts the face, and limits the growth by assumption. A lack of deposition by the precursor alone, or a window's upper end, is therefore no sign that it's stable. In the other limit, if its carbon can also become graphite with no barrier, which may be too easy, the precursor alone first goes on depositing at 50 °C in rev-vdW-DF2. Only bare C atoms and chains become graphite, so any other fragments can jam the face, and delay that by over 100 K. Growth counts as self-limited at 225 to 650 °C in optB88-vdW, though it's unlimited at a lower temperature. Only thresholds tell the two apart, so it may still rise in step with the dose. At 250 °C in r²SCAN+rVV10 the cycles don't settle, but swing, and their mean is given. Such swings need the model's uniform layer, and may not be real. Near or below the simulated amounts of O*, DFT's layers rebuild the face or react, so their saturation is unsure, and a real face may go on reacting.", "rev-vdW-DF2": 498.0, "r²SCAN+rVV10": 548.0, "optB88-vdW": 498.0}, {"member": "Cu(hfac)(vtms)", "note": "None up to 923 K in RPBE. With shared crowding, 773 K. The cycles already deposit from 473 K in rev-vdW-DF2 (solid Cu2O), 498 K in r²SCAN+rVV10 (solid C) and 448 K in optB88-vdW (solid C), and only the favouring of that solid keeps this from counting. How much of it would form wasn't calculated. At 325 °C rev-vdW-DF2 favours solid C after Cu(hfac)(vtms), by 1.98 eV an atom; and CuO after H2O2, by 0.27 eV an atom. The model keeps such atoms on top, for another dose to remove, so a real film may be less pure, or that solid. The precursor's carbon has no sink in the model's main runs, so any that stays shuts the face, and limits the growth by assumption. A lack of deposition by the precursor alone, or a window's upper end, is therefore no sign that it's stable. In the other limit, if its carbon can also become graphite with no barrier, which may be too easy, the precursor alone still stops up to 650 °C in rev-vdW-DF2. Other residues, or fragments that don't reach bare C, can still shut the face, so that is no sign of stability either. Near or below the simulated amounts of O*, DFT's layers rebuild the face or react, so their saturation is unsure, and a real face may go on reacting.", "rev-vdW-DF2": 498.0, "r²SCAN+rVV10": 573.0, "optB88-vdW": 498.0}, {"member": "Cu(hfac)2", "note": "None up to 923 K in RPBE. With shared crowding, 723 K. The cycles already deposit from 473 K in rev-vdW-DF2 (solid Cu2O), 498 K in r²SCAN+rVV10 (solid C) and 448 K in optB88-vdW (solid C), and only the favouring of that solid keeps this from counting. How much of it would form wasn't calculated. At 325 °C rev-vdW-DF2 favours solid C after Cu(hfac)2, by 2.03 eV an atom; and CuO after H2O2, by 0.27 eV an atom. The model keeps such atoms on top, for another dose to remove, so a real film may be less pure, or that solid. As the precursor lands, a ligand already lets go of much of its hold on the metal, so its binding includes that, and its first barriers aren't those of the whole molecule. Whether a search finds such a form is partly chance, and can make similar precursors' binding differ by over 2 eV. The precursor's carbon has no sink in the model's main runs, so any that stays shuts the face, and limits the growth by assumption. A lack of deposition by the precursor alone, or a window's upper end, is therefore no sign that it's stable. In the other limit, if its carbon can also become graphite with no barrier, which may be too easy, the precursor alone still stops up to 650 °C in rev-vdW-DF2. Other residues, or fragments that don't reach bare C, can still shut the face, so that is no sign of stability either. Near or below the simulated amounts of O*, DFT's layers rebuild the face or react, so their saturation is unsure, and a real face may go on reacting.", "rev-vdW-DF2": 523.0, "r²SCAN+rVV10": 573.0, "optB88-vdW": 548.0}, {"member": "[Cu(Me-amd)]2", "note": "With shared crowding, 823 K. The cycles already deposit from 373 K in rev-vdW-DF2 (solid Cu2O), 423 K in r²SCAN+rVV10 (solid CuO) and 448 K in optB88-vdW (solid Cu3N), and only the favouring of that solid keeps this from counting. How much of it would form wasn't calculated. The model keeps such atoms on top, for another dose to remove, so a real film may be less pure, or that solid. As the precursor lands, a ligand already lets go of much of its hold on the metal, so its binding includes that, and its first barriers aren't those of the whole molecule. Whether a search finds such a form is partly chance, and can make similar precursors' binding differ by over 2 eV. The precursor's carbon has no sink in the model's main runs, so any that stays shuts the face, and limits the growth by assumption. A lack of deposition by the precursor alone, or a window's upper end, is therefore no sign that it's stable. Only bare C atoms and chains become graphite, so any other fragments can jam the face, and delay that by over 100 K. Near or below the simulated amounts of N* and O*, DFT's layers rebuild the face or react, so their saturation is unsure, and a real face may go on reacting.", "rev-vdW-DF2": 398.0, "r²SCAN+rVV10": 548.0, "optB88-vdW": 523.0, "RPBE": 673.0}, {"member": "[Cu(iPr-amd)]2", "note": "None up to 923 K in rev-vdW-DF2, r²SCAN+rVV10 and RPBE. The cycles already deposit from 523 K in rev-vdW-DF2 (solid C), 573 K in r²SCAN+rVV10 (solid C), 523 K in optB88-vdW (solid C) and 898 K in RPBE (solid C), and only the favouring of that solid keeps this from counting. How much of it would form wasn't calculated. As the precursor lands, a ligand already lets go of much of its hold on the metal, so its binding includes that, and its first barriers aren't those of the whole molecule. Whether a search finds such a form is partly chance, and can make similar precursors' binding differ by over 2 eV. The precursor's carbon has no sink in the model's main runs, so any that stays shuts the face, and limits the growth by assumption. A lack of deposition by the precursor alone, or a window's upper end, is therefore no sign that it's stable. In the other limit, if its carbon can also become graphite with no barrier, which may be too easy, the precursor alone first goes on depositing at 50 °C in rev-vdW-DF2. Only bare C atoms and chains become graphite, so any other fragments can jam the face, and delay that by over 100 K. At 250 °C in optB88-vdW the cycles don't settle, but swing, and their mean is given. Such swings need the model's uniform layer, and may not be real. Near or below the simulated amounts of N* and O*, DFT's layers rebuild the face or react, so their saturation is unsure, and a real face may go on reacting.", "optB88-vdW": 573.0}], "agreement": {"margin": 25.0, "all methods but RPBE": {"on_each_member's_sign": {"agree": 7, "disagree": 0}, "on_each_pair's_order": {"agree": 4, "disagree": 0, "too_close_to_tell": 17}}, "all methods": {"on_each_member's_sign": {"agree": 7, "disagree": 0}, "on_each_pair's_order": {"agree": 4, "disagree": 0, "too_close_to_tell": 17}}, "rev-vdW-DF2 against optB88-vdW": {"on_each_member's_sign": {"agree": 7, "disagree": 0}, "on_each_pair's_order": {"agree": 6, "disagree": 0, "too_close_to_tell": 15}, "mean_difference": -35.7, "mean_absolute_difference_as_percent_of_the_mean_size": 7.2, "mean_absolute_difference_in_changes_between_members_as_percent_of_their_mean_size": 110.0}, "r²SCAN+rVV10 against optB88-vdW": {"on_each_member's_sign": {"agree": 7, "disagree": 0}, "on_each_pair's_order": {"agree": 4, "disagree": 0, "too_close_to_tell": 17}, "mean_difference": 50.0, "mean_absolute_difference_as_percent_of_the_mean_size": 10.1, "mean_absolute_difference_in_changes_between_members_as_percent_of_their_mean_size": 85.0}}}, {"quantity": "the lowest temperature at which the precursor by itself goes on depositing its metal, or a carbide, nitride, oxide or phosphide of it, in K", "methods_and_checks": ["Our own mean-field simulations of thermal ALD on one face of the film, every 25 °C from 50 to 650 °C, with rate constants from plane-wave DFT: rev-vdW-DF2's structures and vibrations, and each functional's single points. Doses are 10 Pa of the precursor for 2 s and 100 Pa of each co-reactant for 10 s. optB88-vdW is close kin to rev-vdW-DF2, and RPBE has no dispersion, which can give a molecule a false barrier to landing. The model has only the film's own surface and buries free carbon only where a quantity says so, so it can miss the decomposition that ends a real window. It assumes that by-products never return, so that an uphill cycle can run, that a dose of Si or B limits itself, and that just one layer of a compound film can react in a cycle, and mixes freely. It also assumes that H and a co-reactant's own species don't crowd the precursor's, though in DFT's layers they do. Many windows rest on that, so a note gives rev-vdW-DF2's value with shared crowding where it differs. Each cycle has its own list of steps, whose choice can change a carbon-bearing precursor's growth hundreds of times, and decide whether there is any. A full layer can jam, since a step's products need their whole size in it, which can give a false lack of growth. Growth counts as the film's where it's near its composition, the precursor doesn't go on depositing with its residues, and no one foreign solid stays favoured, with over one atom a nm² of its foreign elements on the face, through all the doses (in unlimited growth, the precursor's) of the last cycle, or of most of the last ones where they swing. One usually is after some dose, so a real film may be impure. Growth doesn't count as self-limited where a longer dose of the precursor, or of a co-reactant with Al or Zn, was found to raise the deposit steeply, to several layers. All four functionals put every checked deposition from a halide, a carbonyl or RuO4 too far uphill, by about half of its enthalpy's mean size, so a lack of growth, or etching, may be false even where they agree. This model missed our pass mark against published processes (70% of each outcome right, and temperatures within 50 K, better than guessing their median and 75% in order). So did an earlier version, whose cases guided its changes. It ran at its own doses, on flat faces, and is fitted to no case, but wasn't built blind to any. Growth counted, self-limited or not, at any temperature that the paper tried, unless one foreign solid stayed favoured. The figures are rev-vdW-DF2's. Its new cases are too few for a pass. Of 6 processes that grew the metal, it grew it in 3, but all of those are just old cases with one more dose. In 6 that grew an oxide or a nitride, it grew no metal, but nothing else either. For 7 precursors, its temperatures of decomposition were a mean 219 K from the published ones (42% of the absolute temperature; +162 K with its sign), or 120 K (23%; +40 K) if their carbon can become graphite, against 85 K for guessing their median. Many of the published ones are only upper bounds, and one is disputed. On the old cases, which are no test of the changes, it grew the metal in 19 of the 24 that did (RPBE in 4, and rev-vdW-DF2 in 2 if every adsorbate crowds every other), and wrongly in 3 of the 11 that didn't. It was off by 78 K (16%; +58 K) in 18 lowest reported temperatures of growth, against 47 K for guessing, and by 267 K (50%; +255 K) in 8 of decomposition, or 126 K (24%; +37 K) with graphite, against 86 K. Temperatures outside 50 to 650 °C count as those ends, and without graphite 9 of the 15 precursors didn't decompose below 650 °C. Most of the processes that grew the metal burn the ligands of Ru, Rh or Ir, and none confirms the model's growth from a chloride, or of a silicide or an aluminide. The model also missed our pass mark on published processes for Co, Cu, Ni, Pt, W and four nitrides, with no silicide or aluminide among them. They were listed beforehand, but the model was then changed after runs on closely related cycles, and a few weren't calculated. In rev-vdW-DF2 it grew the metal in 13 of 15 that did (7 if every adsorbate crowds every other, and 4 in RPBE), though two of those were only a Cu precursor's own decomposition. The count stayed at 13 until more of nitrogen's steps were added, which made it 14, but that came after these results had been seen, so the gain is no test. It grew the metal in just 2 of 12 more that had been set aside as poorer tests. It grew a conducting nitride in 2 of 10 that did, and only from 450 °C. Of 28 that gave an oxide, another nitride or nothing, it wrongly grew the conductor in 11 (4 with that crowding), and nothing in 14. With O₂ or O₃ as the only co-reactant, all 12 processes of Co, Cu, Ni and W really gave oxides, but it gave the metal in 7. It was off by a mean 122 K (23% of the absolute temperature; +89 K with its sign) in 11 lowest reported temperatures of growth, most of all on the nitrides, against 79 K for guessing their median. In 11 temperatures of decomposition, many only bounds and none on Cu or Ni, it was off by 264 K (51%; +264 K), or 135 K (26%; +84 K) with graphite, against 66 K. Those figures count as 650 °C the 2 that didn't grow below that, and the 7 that didn't decompose (1 with graphite)."], "members": [{"member": "Cu(P(CH3)3)(acac)", "note": "No temperature can be given in RPBE. Perhaps lower in rev-vdW-DF2, r²SCAN+rVV10 and optB88-vdW. That run has only the shared steps, and may crowd the precursor's own O, N or Si differently, so either result may be false. The precursor's carbon has no sink in the model's main runs, so any that stays shuts the face, and limits the growth by assumption. A lack of deposition by the precursor alone, or a window's upper end, is therefore no sign that it's stable. In the other limit, if its carbon can also become graphite with no barrier, which may be too easy, the precursor alone first goes on depositing at 50 °C in rev-vdW-DF2. Only bare C atoms and chains become graphite, so any other fragments can jam the face, and delay that by over 100 K. Near or below the simulated amounts of O*, DFT's layers rebuild the face or react, so their saturation is unsure, and a real face may go on reacting.", "rev-vdW-DF2": 323.0, "r²SCAN+rVV10": 323.0, "optB88-vdW": 323.0}, {"member": "Cu(P(CH3)3)Cp", "note": "No temperature can be given in rev-vdW-DF2, r²SCAN+rVV10, optB88-vdW and RPBE. As the precursor lands, a ligand already lets go of much of its hold on the metal, so its binding includes that, and its first barriers aren't those of the whole molecule. Whether a search finds such a form is partly chance, and can make similar precursors' binding differ by over 2 eV. The precursor's carbon has no sink in the model's main runs, so any that stays shuts the face, and limits the growth by assumption. A lack of deposition by the precursor alone, or a window's upper end, is therefore no sign that it's stable. In the other limit, if its carbon can also become graphite with no barrier, which may be too easy, the precursor alone first goes on depositing at 400 °C in rev-vdW-DF2. Only bare C atoms and chains become graphite, so any other fragments can jam the face, and delay that by over 100 K."}, {"member": "Cu(acac)2", "note": "No temperature can be given in RPBE. With shared crowding, none. At 275 to 325 °C in rev-vdW-DF2; 300 to 350 °C in r²SCAN+rVV10; 325 to 350 °C in optB88-vdW the deposit rises in step with the precursor's dose, though the precursor alone deposits almost nothing. That run has only the shared steps, and may crowd the precursor's own O, N or Si differently, so either result may be false. As the precursor lands, a ligand already lets go of much of its hold on the metal, so its binding includes that, and its first barriers aren't those of the whole molecule. Whether a search finds such a form is partly chance, and can make similar precursors' binding differ by over 2 eV. The precursor's carbon has no sink in the model's main runs, so any that stays shuts the face, and limits the growth by assumption. A lack of deposition by the precursor alone, or a window's upper end, is therefore no sign that it's stable. In the other limit, if its carbon can also become graphite with no barrier, which may be too easy, the precursor alone first goes on depositing at 450 °C in rev-vdW-DF2. Only bare C atoms and chains become graphite, so any other fragments can jam the face, and delay that by over 100 K. Near or below the simulated amounts of O*, DFT's layers rebuild the face or react, so their saturation is unsure, and a real face may go on reacting.", "rev-vdW-DF2": 923.0, "r²SCAN+rVV10": 923.0, "optB88-vdW": 923.0}, {"member": "Cu(dmap)2", "note": "No temperature can be given in RPBE. Perhaps lower in rev-vdW-DF2, r²SCAN+rVV10 and optB88-vdW. Published ALD with this precursor runs at 80 to 175 °C, so any deposition by itself there, and the unlimited growth that follows from it, are probably false. As the precursor lands, a ligand already lets go of much of its hold on the metal, so its binding includes that, and its first barriers aren't those of the whole molecule. Whether a search finds such a form is partly chance, and can make similar precursors' binding differ by over 2 eV. The precursor's carbon has no sink in the model's main runs, so any that stays shuts the face, and limits the growth by assumption. A lack of deposition by the precursor alone, or a window's upper end, is therefore no sign that it's stable. In the other limit, if its carbon can also become graphite with no barrier, which may be too easy, the precursor alone first goes on depositing at 50 °C in rev-vdW-DF2. Only bare C atoms and chains become graphite, so any other fragments can jam the face, and delay that by over 100 K. Near or below the simulated amounts of O*, DFT's layers rebuild the face or react, so their saturation is unsure, and a real face may go on reacting.", "rev-vdW-DF2": 323.0, "r²SCAN+rVV10": 323.0, "optB88-vdW": 323.0}, {"member": "Cu(hfac)(cod)", "note": "No temperature can be given in RPBE. Perhaps lower in rev-vdW-DF2, r²SCAN+rVV10 and optB88-vdW. As the precursor lands, a ligand already lets go of much of its hold on the metal, so its binding includes that, and its first barriers aren't those of the whole molecule. Whether a search finds such a form is partly chance, and can make similar precursors' binding differ by over 2 eV. The precursor's carbon has no sink in the model's main runs, so any that stays shuts the face, and limits the growth by assumption. A lack of deposition by the precursor alone, or a window's upper end, is therefore no sign that it's stable. In the other limit, if its carbon can also become graphite with no barrier, which may be too easy, the precursor alone first goes on depositing at 50 °C in rev-vdW-DF2. Only bare C atoms and chains become graphite, so any other fragments can jam the face, and delay that by over 100 K. Near or below the simulated amounts of O*, DFT's layers rebuild the face or react, so their saturation is unsure, and a real face may go on reacting.", "rev-vdW-DF2": 323.0, "r²SCAN+rVV10": 323.0, "optB88-vdW": 323.0}, {"member": "Cu(hfac)(vtms)", "note": "No temperature can be given in rev-vdW-DF2, r²SCAN+rVV10, optB88-vdW and RPBE. The precursor's carbon has no sink in the model's main runs, so any that stays shuts the face, and limits the growth by assumption. A lack of deposition by the precursor alone, or a window's upper end, is therefore no sign that it's stable. In the other limit, if its carbon can also become graphite with no barrier, which may be too easy, the precursor alone still stops up to 650 °C in rev-vdW-DF2. Other residues, or fragments that don't reach bare C, can still shut the face, so that is no sign of stability either. Near or below the simulated amounts of O*, DFT's layers rebuild the face or react, so their saturation is unsure, and a real face may go on reacting."}, {"member": "Cu(hfac)2", "note": "No temperature can be given in rev-vdW-DF2, r²SCAN+rVV10, optB88-vdW and RPBE. As the precursor lands, a ligand already lets go of much of its hold on the metal, so its binding includes that, and its first barriers aren't those of the whole molecule. Whether a search finds such a form is partly chance, and can make similar precursors' binding differ by over 2 eV. The precursor's carbon has no sink in the model's main runs, so any that stays shuts the face, and limits the growth by assumption. A lack of deposition by the precursor alone, or a window's upper end, is therefore no sign that it's stable. In the other limit, if its carbon can also become graphite with no barrier, which may be too easy, the precursor alone still stops up to 650 °C in rev-vdW-DF2. Other residues, or fragments that don't reach bare C, can still shut the face, so that is no sign of stability either. Near or below the simulated amounts of O*, DFT's layers rebuild the face or react, so their saturation is unsure, and a real face may go on reacting."}, {"member": "[Cu(Me-amd)]2", "note": "As the precursor lands, a ligand already lets go of much of its hold on the metal, so its binding includes that, and its first barriers aren't those of the whole molecule. Whether a search finds such a form is partly chance, and can make similar precursors' binding differ by over 2 eV. The precursor's carbon has no sink in the model's main runs, so any that stays shuts the face, and limits the growth by assumption. A lack of deposition by the precursor alone, or a window's upper end, is therefore no sign that it's stable. Only bare C atoms and chains become graphite, so any other fragments can jam the face, and delay that by over 100 K. Near or below the simulated amounts of N*, DFT's layers rebuild the face or react, so their saturation is unsure, and a real face may go on reacting.", "rev-vdW-DF2": 398.0, "r²SCAN+rVV10": 348.0, "optB88-vdW": 398.0, "RPBE": 698.0}, {"member": "[Cu(iPr-amd)]2", "note": "No temperature can be given in RPBE. Perhaps lower in rev-vdW-DF2, r²SCAN+rVV10 and optB88-vdW. As the precursor lands, a ligand already lets go of much of its hold on the metal, so its binding includes that, and its first barriers aren't those of the whole molecule. Whether a search finds such a form is partly chance, and can make similar precursors' binding differ by over 2 eV. The precursor's carbon has no sink in the model's main runs, so any that stays shuts the face, and limits the growth by assumption. A lack of deposition by the precursor alone, or a window's upper end, is therefore no sign that it's stable. In the other limit, if its carbon can also become graphite with no barrier, which may be too easy, the precursor alone first goes on depositing at 50 °C in rev-vdW-DF2. Only bare C atoms and chains become graphite, so any other fragments can jam the face, and delay that by over 100 K. Near or below the simulated amounts of N*, DFT's layers rebuild the face or react, so their saturation is unsure, and a real face may go on reacting.", "rev-vdW-DF2": 323.0, "r²SCAN+rVV10": 323.0, "optB88-vdW": 323.0}], "agreement": {"margin": 25.0, "all methods but RPBE": {"on_each_member's_sign": {"agree": 6, "disagree": 0}, "on_each_pair's_order": {"agree": 5, "disagree": 0, "too_close_to_tell": 10}}, "all methods": {"on_each_member's_sign": {"agree": 6, "disagree": 0}, "on_each_pair's_order": {"agree": 5, "disagree": 0, "too_close_to_tell": 10}}, "r²SCAN+rVV10 against rev-vdW-DF2": {"on_each_member's_sign": {"agree": 6, "disagree": 0}, "on_each_pair's_order": {"agree": 5, "disagree": 0, "too_close_to_tell": 10}, "mean_difference": -8.33, "mean_absolute_difference_as_percent_of_the_mean_size": 1.9, "mean_absolute_difference_in_changes_between_members_as_percent_of_their_mean_size": 7.8}, "optB88-vdW against rev-vdW-DF2": {"on_each_member's_sign": {"agree": 6, "disagree": 0}, "on_each_pair's_order": {"agree": 9, "disagree": 0, "too_close_to_tell": 6}, "mean_difference": 0.0, "mean_absolute_difference_as_percent_of_the_mean_size": 0.0, "mean_absolute_difference_in_changes_between_members_as_percent_of_their_mean_size": 0.0}}}, {"quantity": "the lowest temperature at which one dose of the precursor by itself leaves a C atom a nm² in broken ligands, in K", "methods_and_checks": ["Our own mean-field simulations of thermal ALD on one face of the film, every 25 °C from 50 to 650 °C, with rate constants from plane-wave DFT: rev-vdW-DF2's structures and vibrations, and each functional's single points. Doses are 10 Pa of the precursor for 2 s and 100 Pa of each co-reactant for 10 s. optB88-vdW is close kin to rev-vdW-DF2, and RPBE has no dispersion, which can give a molecule a false barrier to landing. The model has only the film's own surface and buries free carbon only where a quantity says so, so it can miss the decomposition that ends a real window. It assumes that by-products never return, so that an uphill cycle can run, that a dose of Si or B limits itself, and that just one layer of a compound film can react in a cycle, and mixes freely. It also assumes that H and a co-reactant's own species don't crowd the precursor's, though in DFT's layers they do. Many windows rest on that, so a note gives rev-vdW-DF2's value with shared crowding where it differs. Each cycle has its own list of steps, whose choice can change a carbon-bearing precursor's growth hundreds of times, and decide whether there is any. A full layer can jam, since a step's products need their whole size in it, which can give a false lack of growth. Growth counts as the film's where it's near its composition, the precursor doesn't go on depositing with its residues, and no one foreign solid stays favoured, with over one atom a nm² of its foreign elements on the face, through all the doses (in unlimited growth, the precursor's) of the last cycle, or of most of the last ones where they swing. One usually is after some dose, so a real film may be impure. Growth doesn't count as self-limited where a longer dose of the precursor, or of a co-reactant with Al or Zn, was found to raise the deposit steeply, to several layers. All four functionals put every checked deposition from a halide, a carbonyl or RuO4 too far uphill, by about half of its enthalpy's mean size, so a lack of growth, or etching, may be false even where they agree. This model missed our pass mark against published processes (70% of each outcome right, and temperatures within 50 K, better than guessing their median and 75% in order). So did an earlier version, whose cases guided its changes. It ran at its own doses, on flat faces, and is fitted to no case, but wasn't built blind to any. Growth counted, self-limited or not, at any temperature that the paper tried, unless one foreign solid stayed favoured. The figures are rev-vdW-DF2's. Its new cases are too few for a pass. Of 6 processes that grew the metal, it grew it in 3, but all of those are just old cases with one more dose. In 6 that grew an oxide or a nitride, it grew no metal, but nothing else either. For 7 precursors, its temperatures of decomposition were a mean 219 K from the published ones (42% of the absolute temperature; +162 K with its sign), or 120 K (23%; +40 K) if their carbon can become graphite, against 85 K for guessing their median. Many of the published ones are only upper bounds, and one is disputed. On the old cases, which are no test of the changes, it grew the metal in 19 of the 24 that did (RPBE in 4, and rev-vdW-DF2 in 2 if every adsorbate crowds every other), and wrongly in 3 of the 11 that didn't. It was off by 78 K (16%; +58 K) in 18 lowest reported temperatures of growth, against 47 K for guessing, and by 267 K (50%; +255 K) in 8 of decomposition, or 126 K (24%; +37 K) with graphite, against 86 K. Temperatures outside 50 to 650 °C count as those ends, and without graphite 9 of the 15 precursors didn't decompose below 650 °C. Most of the processes that grew the metal burn the ligands of Ru, Rh or Ir, and none confirms the model's growth from a chloride, or of a silicide or an aluminide. The model also missed our pass mark on published processes for Co, Cu, Ni, Pt, W and four nitrides, with no silicide or aluminide among them. They were listed beforehand, but the model was then changed after runs on closely related cycles, and a few weren't calculated. In rev-vdW-DF2 it grew the metal in 13 of 15 that did (7 if every adsorbate crowds every other, and 4 in RPBE), though two of those were only a Cu precursor's own decomposition. The count stayed at 13 until more of nitrogen's steps were added, which made it 14, but that came after these results had been seen, so the gain is no test. It grew the metal in just 2 of 12 more that had been set aside as poorer tests. It grew a conducting nitride in 2 of 10 that did, and only from 450 °C. Of 28 that gave an oxide, another nitride or nothing, it wrongly grew the conductor in 11 (4 with that crowding), and nothing in 14. With O₂ or O₃ as the only co-reactant, all 12 processes of Co, Cu, Ni and W really gave oxides, but it gave the metal in 7. It was off by a mean 122 K (23% of the absolute temperature; +89 K with its sign) in 11 lowest reported temperatures of growth, most of all on the nitrides, against 79 K for guessing their median. In 11 temperatures of decomposition, many only bounds and none on Cu or Ni, it was off by 264 K (51%; +264 K), or 135 K (26%; +84 K) with graphite, against 66 K. Those figures count as 650 °C the 2 that didn't grow below that, and the 7 that didn't decompose (1 with graphite)."], "members": [{"member": "Cu(P(CH3)3)(acac)", "note": "None up to 923 K in RPBE. Perhaps lower in r²SCAN+rVV10. That run has only the shared steps, and may crowd the precursor's own O, N or Si differently, so either result may be false. The precursor's carbon has no sink in the model's main runs, so any that stays shuts the face, and limits the growth by assumption. A lack of deposition by the precursor alone, or a window's upper end, is therefore no sign that it's stable. In the other limit, if its carbon can also become graphite with no barrier, which may be too easy, the precursor alone first goes on depositing at 50 °C in rev-vdW-DF2. Only bare C atoms and chains become graphite, so any other fragments can jam the face, and delay that by over 100 K. Near or below the simulated amounts of O*, DFT's layers rebuild the face or react, so their saturation is unsure, and a real face may go on reacting.", "rev-vdW-DF2": 398.0, "r²SCAN+rVV10": 323.0, "optB88-vdW": 448.0}, {"member": "Cu(P(CH3)3)Cp", "note": "None up to 923 K in RPBE. With shared crowding, 623 K. As the precursor lands, a ligand already lets go of much of its hold on the metal, so its binding includes that, and its first barriers aren't those of the whole molecule. Whether a search finds such a form is partly chance, and can make similar precursors' binding differ by over 2 eV. The precursor's carbon has no sink in the model's main runs, so any that stays shuts the face, and limits the growth by assumption. A lack of deposition by the precursor alone, or a window's upper end, is therefore no sign that it's stable. In the other limit, if its carbon can also become graphite with no barrier, which may be too easy, the precursor alone first goes on depositing at 400 °C in rev-vdW-DF2. Only bare C atoms and chains become graphite, so any other fragments can jam the face, and delay that by over 100 K.", "rev-vdW-DF2": 598.0, "r²SCAN+rVV10": 598.0, "optB88-vdW": 623.0}, {"member": "Cu(acac)2", "note": "None up to 923 K in RPBE. Perhaps lower in r²SCAN+rVV10. At 275 to 325 °C in rev-vdW-DF2; 300 to 350 °C in r²SCAN+rVV10; 325 to 350 °C in optB88-vdW the deposit rises in step with the precursor's dose, though the precursor alone deposits almost nothing. That run has only the shared steps, and may crowd the precursor's own O, N or Si differently, so either result may be false. As the precursor lands, a ligand already lets go of much of its hold on the metal, so its binding includes that, and its first barriers aren't those of the whole molecule. Whether a search finds such a form is partly chance, and can make similar precursors' binding differ by over 2 eV. The precursor's carbon has no sink in the model's main runs, so any that stays shuts the face, and limits the growth by assumption. A lack of deposition by the precursor alone, or a window's upper end, is therefore no sign that it's stable. In the other limit, if its carbon can also become graphite with no barrier, which may be too easy, the precursor alone first goes on depositing at 450 °C in rev-vdW-DF2. Only bare C atoms and chains become graphite, so any other fragments can jam the face, and delay that by over 100 K. Near or below the simulated amounts of O*, DFT's layers rebuild the face or react, so their saturation is unsure, and a real face may go on reacting.", "rev-vdW-DF2": 398.0, "r²SCAN+rVV10": 323.0, "optB88-vdW": 448.0}, {"member": "Cu(dmap)2", "note": "None up to 923 K in rev-vdW-DF2, optB88-vdW and RPBE. Published ALD with this precursor runs at 80 to 175 °C, so any deposition by itself there, and the unlimited growth that follows from it, are probably false. As the precursor lands, a ligand already lets go of much of its hold on the metal, so its binding includes that, and its first barriers aren't those of the whole molecule. Whether a search finds such a form is partly chance, and can make similar precursors' binding differ by over 2 eV. The precursor's carbon has no sink in the model's main runs, so any that stays shuts the face, and limits the growth by assumption. A lack of deposition by the precursor alone, or a window's upper end, is therefore no sign that it's stable. In the other limit, if its carbon can also become graphite with no barrier, which may be too easy, the precursor alone first goes on depositing at 50 °C in rev-vdW-DF2. Only bare C atoms and chains become graphite, so any other fragments can jam the face, and delay that by over 100 K. Near or below the simulated amounts of O*, DFT's layers rebuild the face or react, so their saturation is unsure, and a real face may go on reacting.", "r²SCAN+rVV10": 698.0}, {"member": "Cu(hfac)(cod)", "note": "None up to 923 K in RPBE. As the precursor lands, a ligand already lets go of much of its hold on the metal, so its binding includes that, and its first barriers aren't those of the whole molecule. Whether a search finds such a form is partly chance, and can make similar precursors' binding differ by over 2 eV. The precursor's carbon has no sink in the model's main runs, so any that stays shuts the face, and limits the growth by assumption. A lack of deposition by the precursor alone, or a window's upper end, is therefore no sign that it's stable. In the other limit, if its carbon can also become graphite with no barrier, which may be too easy, the precursor alone first goes on depositing at 50 °C in rev-vdW-DF2. Only bare C atoms and chains become graphite, so any other fragments can jam the face, and delay that by over 100 K. Near or below the simulated amounts of O*, DFT's layers rebuild the face or react, so their saturation is unsure, and a real face may go on reacting.", "rev-vdW-DF2": 373.0, "r²SCAN+rVV10": 348.0, "optB88-vdW": 398.0}, {"member": "Cu(hfac)(vtms)", "note": "None up to 923 K in RPBE. The precursor's carbon has no sink in the model's main runs, so any that stays shuts the face, and limits the growth by assumption. A lack of deposition by the precursor alone, or a window's upper end, is therefore no sign that it's stable. In the other limit, if its carbon can also become graphite with no barrier, which may be too easy, the precursor alone still stops up to 650 °C in rev-vdW-DF2. Other residues, or fragments that don't reach bare C, can still shut the face, so that is no sign of stability either. Near or below the simulated amounts of O*, DFT's layers rebuild the face or react, so their saturation is unsure, and a real face may go on reacting.", "rev-vdW-DF2": 373.0, "r²SCAN+rVV10": 348.0, "optB88-vdW": 398.0}, {"member": "Cu(hfac)2", "note": "None up to 923 K in RPBE. As the precursor lands, a ligand already lets go of much of its hold on the metal, so its binding includes that, and its first barriers aren't those of the whole molecule. Whether a search finds such a form is partly chance, and can make similar precursors' binding differ by over 2 eV. The precursor's carbon has no sink in the model's main runs, so any that stays shuts the face, and limits the growth by assumption. A lack of deposition by the precursor alone, or a window's upper end, is therefore no sign that it's stable. In the other limit, if its carbon can also become graphite with no barrier, which may be too easy, the precursor alone still stops up to 650 °C in rev-vdW-DF2. Other residues, or fragments that don't reach bare C, can still shut the face, so that is no sign of stability either. Near or below the simulated amounts of O*, DFT's layers rebuild the face or react, so their saturation is unsure, and a real face may go on reacting.", "rev-vdW-DF2": 373.0, "r²SCAN+rVV10": 373.0, "optB88-vdW": 398.0}, {"member": "[Cu(Me-amd)]2", "note": "None up to 923 K in RPBE. As the precursor lands, a ligand already lets go of much of its hold on the metal, so its binding includes that, and its first barriers aren't those of the whole molecule. Whether a search finds such a form is partly chance, and can make similar precursors' binding differ by over 2 eV. The precursor's carbon has no sink in the model's main runs, so any that stays shuts the face, and limits the growth by assumption. A lack of deposition by the precursor alone, or a window's upper end, is therefore no sign that it's stable. Only bare C atoms and chains become graphite, so any other fragments can jam the face, and delay that by over 100 K. Near or below the simulated amounts of N*, DFT's layers rebuild the face or react, so their saturation is unsure, and a real face may go on reacting.", "rev-vdW-DF2": 398.0, "r²SCAN+rVV10": 423.0, "optB88-vdW": 698.0}, {"member": "[Cu(iPr-amd)]2", "note": "Perhaps lower in rev-vdW-DF2 and r²SCAN+rVV10. As the precursor lands, a ligand already lets go of much of its hold on the metal, so its binding includes that, and its first barriers aren't those of the whole molecule. Whether a search finds such a form is partly chance, and can make similar precursors' binding differ by over 2 eV. The precursor's carbon has no sink in the model's main runs, so any that stays shuts the face, and limits the growth by assumption. A lack of deposition by the precursor alone, or a window's upper end, is therefore no sign that it's stable. In the other limit, if its carbon can also become graphite with no barrier, which may be too easy, the precursor alone first goes on depositing at 50 °C in rev-vdW-DF2. Only bare C atoms and chains become graphite, so any other fragments can jam the face, and delay that by over 100 K. Near or below the simulated amounts of N*, DFT's layers rebuild the face or react, so their saturation is unsure, and a real face may go on reacting.", "rev-vdW-DF2": 323.0, "r²SCAN+rVV10": 323.0, "optB88-vdW": 348.0, "RPBE": 723.0}], "agreement": {"margin": 25.0, "all methods but RPBE": {"on_each_member's_sign": {"agree": 8, "disagree": 0}, "on_each_pair's_order": {"agree": 8, "disagree": 3, "too_close_to_tell": 17}}, "all methods": {"on_each_member's_sign": {"agree": 8, "disagree": 0}, "on_each_pair's_order": {"agree": 8, "disagree": 3, "too_close_to_tell": 17}}, "rev-vdW-DF2 against r²SCAN+rVV10": {"on_each_member's_sign": {"agree": 8, "disagree": 0}, "on_each_pair's_order": {"agree": 9, "disagree": 0, "too_close_to_tell": 19}, "mean_difference": 21.9, "mean_absolute_difference_as_percent_of_the_mean_size": 7.4, "mean_absolute_difference_in_changes_between_members_as_percent_of_their_mean_size": 45.6}, "optB88-vdW against r²SCAN+rVV10": {"on_each_member's_sign": {"agree": 8, "disagree": 0}, "on_each_pair's_order": {"agree": 13, "disagree": 3, "too_close_to_tell": 12}, "mean_difference": 87.5, "mean_absolute_difference_as_percent_of_the_mean_size": 22.9, "mean_absolute_difference_in_changes_between_members_as_percent_of_their_mean_size": 99.0}}}, {"quantity": "the lowest temperature at which the precursor by itself goes on depositing if its carbon can also become graphite with no barrier, in K", "methods_and_checks": ["Our own mean-field simulations of thermal ALD on one face of the film, every 25 °C from 50 to 650 °C, with rate constants from plane-wave DFT: rev-vdW-DF2's structures and vibrations, and each functional's single points. Doses are 10 Pa of the precursor for 2 s and 100 Pa of each co-reactant for 10 s. optB88-vdW is close kin to rev-vdW-DF2, and RPBE has no dispersion, which can give a molecule a false barrier to landing. The model has only the film's own surface and buries free carbon only where a quantity says so, so it can miss the decomposition that ends a real window. It assumes that by-products never return, so that an uphill cycle can run, that a dose of Si or B limits itself, and that just one layer of a compound film can react in a cycle, and mixes freely. It also assumes that H and a co-reactant's own species don't crowd the precursor's, though in DFT's layers they do. Many windows rest on that, so a note gives rev-vdW-DF2's value with shared crowding where it differs. Each cycle has its own list of steps, whose choice can change a carbon-bearing precursor's growth hundreds of times, and decide whether there is any. A full layer can jam, since a step's products need their whole size in it, which can give a false lack of growth. Growth counts as the film's where it's near its composition, the precursor doesn't go on depositing with its residues, and no one foreign solid stays favoured, with over one atom a nm² of its foreign elements on the face, through all the doses (in unlimited growth, the precursor's) of the last cycle, or of most of the last ones where they swing. One usually is after some dose, so a real film may be impure. Growth doesn't count as self-limited where a longer dose of the precursor, or of a co-reactant with Al or Zn, was found to raise the deposit steeply, to several layers. All four functionals put every checked deposition from a halide, a carbonyl or RuO4 too far uphill, by about half of its enthalpy's mean size, so a lack of growth, or etching, may be false even where they agree. This model missed our pass mark against published processes (70% of each outcome right, and temperatures within 50 K, better than guessing their median and 75% in order). So did an earlier version, whose cases guided its changes. It ran at its own doses, on flat faces, and is fitted to no case, but wasn't built blind to any. Growth counted, self-limited or not, at any temperature that the paper tried, unless one foreign solid stayed favoured. The figures are rev-vdW-DF2's. Its new cases are too few for a pass. Of 6 processes that grew the metal, it grew it in 3, but all of those are just old cases with one more dose. In 6 that grew an oxide or a nitride, it grew no metal, but nothing else either. For 7 precursors, its temperatures of decomposition were a mean 219 K from the published ones (42% of the absolute temperature; +162 K with its sign), or 120 K (23%; +40 K) if their carbon can become graphite, against 85 K for guessing their median. Many of the published ones are only upper bounds, and one is disputed. On the old cases, which are no test of the changes, it grew the metal in 19 of the 24 that did (RPBE in 4, and rev-vdW-DF2 in 2 if every adsorbate crowds every other), and wrongly in 3 of the 11 that didn't. It was off by 78 K (16%; +58 K) in 18 lowest reported temperatures of growth, against 47 K for guessing, and by 267 K (50%; +255 K) in 8 of decomposition, or 126 K (24%; +37 K) with graphite, against 86 K. Temperatures outside 50 to 650 °C count as those ends, and without graphite 9 of the 15 precursors didn't decompose below 650 °C. Most of the processes that grew the metal burn the ligands of Ru, Rh or Ir, and none confirms the model's growth from a chloride, or of a silicide or an aluminide. The model also missed our pass mark on published processes for Co, Cu, Ni, Pt, W and four nitrides, with no silicide or aluminide among them. They were listed beforehand, but the model was then changed after runs on closely related cycles, and a few weren't calculated. In rev-vdW-DF2 it grew the metal in 13 of 15 that did (7 if every adsorbate crowds every other, and 4 in RPBE), though two of those were only a Cu precursor's own decomposition. The count stayed at 13 until more of nitrogen's steps were added, which made it 14, but that came after these results had been seen, so the gain is no test. It grew the metal in just 2 of 12 more that had been set aside as poorer tests. It grew a conducting nitride in 2 of 10 that did, and only from 450 °C. Of 28 that gave an oxide, another nitride or nothing, it wrongly grew the conductor in 11 (4 with that crowding), and nothing in 14. With O₂ or O₃ as the only co-reactant, all 12 processes of Co, Cu, Ni and W really gave oxides, but it gave the metal in 7. It was off by a mean 122 K (23% of the absolute temperature; +89 K with its sign) in 11 lowest reported temperatures of growth, most of all on the nitrides, against 79 K for guessing their median. In 11 temperatures of decomposition, many only bounds and none on Cu or Ni, it was off by 264 K (51%; +264 K), or 135 K (26%; +84 K) with graphite, against 66 K. Those figures count as 650 °C the 2 that didn't grow below that, and the 7 that didn't decompose (1 with graphite)."], "members": [{"member": "Cu(P(CH3)3)(acac)", "note": "No temperature can be given in RPBE. Perhaps lower in rev-vdW-DF2, r²SCAN+rVV10 and optB88-vdW. That run has only the shared steps, and may crowd the precursor's own O, N or Si differently, so either result may be false. The precursor's carbon has no sink in the model's main runs, so any that stays shuts the face, and limits the growth by assumption. A lack of deposition by the precursor alone, or a window's upper end, is therefore no sign that it's stable. In the other limit, if its carbon can also become graphite with no barrier, which may be too easy, the precursor alone first goes on depositing at 50 °C in rev-vdW-DF2. Only bare C atoms and chains become graphite, so any other fragments can jam the face, and delay that by over 100 K. Near or below the simulated amounts of O*, DFT's layers rebuild the face or react, so their saturation is unsure, and a real face may go on reacting.", "rev-vdW-DF2": 323.0, "r²SCAN+rVV10": 323.0, "optB88-vdW": 323.0}, {"member": "Cu(P(CH3)3)Cp", "note": "No temperature can be given in RPBE. With shared crowding, 698 K. As the precursor lands, a ligand already lets go of much of its hold on the metal, so its binding includes that, and its first barriers aren't those of the whole molecule. Whether a search finds such a form is partly chance, and can make similar precursors' binding differ by over 2 eV. The precursor's carbon has no sink in the model's main runs, so any that stays shuts the face, and limits the growth by assumption. A lack of deposition by the precursor alone, or a window's upper end, is therefore no sign that it's stable. In the other limit, if its carbon can also become graphite with no barrier, which may be too easy, the precursor alone first goes on depositing at 400 °C in rev-vdW-DF2. Only bare C atoms and chains become graphite, so any other fragments can jam the face, and delay that by over 100 K.", "rev-vdW-DF2": 673.0, "r²SCAN+rVV10": 673.0, "optB88-vdW": 673.0}, {"member": "Cu(acac)2", "note": "No temperature can be given in RPBE. With shared crowding, 748 K. At 275 to 325 °C in rev-vdW-DF2; 300 to 350 °C in r²SCAN+rVV10; 325 to 350 °C in optB88-vdW the deposit rises in step with the precursor's dose, though the precursor alone deposits almost nothing. That run has only the shared steps, and may crowd the precursor's own O, N or Si differently, so either result may be false. As the precursor lands, a ligand already lets go of much of its hold on the metal, so its binding includes that, and its first barriers aren't those of the whole molecule. Whether a search finds such a form is partly chance, and can make similar precursors' binding differ by over 2 eV. The precursor's carbon has no sink in the model's main runs, so any that stays shuts the face, and limits the growth by assumption. A lack of deposition by the precursor alone, or a window's upper end, is therefore no sign that it's stable. In the other limit, if its carbon can also become graphite with no barrier, which may be too easy, the precursor alone first goes on depositing at 450 °C in rev-vdW-DF2. Only bare C atoms and chains become graphite, so any other fragments can jam the face, and delay that by over 100 K. Near or below the simulated amounts of O*, DFT's layers rebuild the face or react, so their saturation is unsure, and a real face may go on reacting.", "rev-vdW-DF2": 723.0, "r²SCAN+rVV10": 723.0, "optB88-vdW": 723.0}, {"member": "Cu(dmap)2", "note": "No temperature can be given in RPBE. Perhaps lower in rev-vdW-DF2, r²SCAN+rVV10 and optB88-vdW. Published ALD with this precursor runs at 80 to 175 °C, so any deposition by itself there, and the unlimited growth that follows from it, are probably false. As the precursor lands, a ligand already lets go of much of its hold on the metal, so its binding includes that, and its first barriers aren't those of the whole molecule. Whether a search finds such a form is partly chance, and can make similar precursors' binding differ by over 2 eV. The precursor's carbon has no sink in the model's main runs, so any that stays shuts the face, and limits the growth by assumption. A lack of deposition by the precursor alone, or a window's upper end, is therefore no sign that it's stable. In the other limit, if its carbon can also become graphite with no barrier, which may be too easy, the precursor alone first goes on depositing at 50 °C in rev-vdW-DF2. Only bare C atoms and chains become graphite, so any other fragments can jam the face, and delay that by over 100 K. Near or below the simulated amounts of O*, DFT's layers rebuild the face or react, so their saturation is unsure, and a real face may go on reacting.", "rev-vdW-DF2": 323.0, "r²SCAN+rVV10": 323.0, "optB88-vdW": 323.0}, {"member": "Cu(hfac)(cod)", "note": "No temperature can be given in RPBE. Perhaps lower in rev-vdW-DF2, r²SCAN+rVV10 and optB88-vdW. As the precursor lands, a ligand already lets go of much of its hold on the metal, so its binding includes that, and its first barriers aren't those of the whole molecule. Whether a search finds such a form is partly chance, and can make similar precursors' binding differ by over 2 eV. The precursor's carbon has no sink in the model's main runs, so any that stays shuts the face, and limits the growth by assumption. A lack of deposition by the precursor alone, or a window's upper end, is therefore no sign that it's stable. In the other limit, if its carbon can also become graphite with no barrier, which may be too easy, the precursor alone first goes on depositing at 50 °C in rev-vdW-DF2. Only bare C atoms and chains become graphite, so any other fragments can jam the face, and delay that by over 100 K. Near or below the simulated amounts of O*, DFT's layers rebuild the face or react, so their saturation is unsure, and a real face may go on reacting.", "rev-vdW-DF2": 323.0, "r²SCAN+rVV10": 323.0, "optB88-vdW": 323.0}, {"member": "Cu(hfac)(vtms)", "note": "No temperature can be given in rev-vdW-DF2, r²SCAN+rVV10, optB88-vdW and RPBE. The precursor's carbon has no sink in the model's main runs, so any that stays shuts the face, and limits the growth by assumption. A lack of deposition by the precursor alone, or a window's upper end, is therefore no sign that it's stable. In the other limit, if its carbon can also become graphite with no barrier, which may be too easy, the precursor alone still stops up to 650 °C in rev-vdW-DF2. Other residues, or fragments that don't reach bare C, can still shut the face, so that is no sign of stability either. Near or below the simulated amounts of O*, DFT's layers rebuild the face or react, so their saturation is unsure, and a real face may go on reacting."}, {"member": "Cu(hfac)2", "note": "No temperature can be given in rev-vdW-DF2, r²SCAN+rVV10, optB88-vdW and RPBE. As the precursor lands, a ligand already lets go of much of its hold on the metal, so its binding includes that, and its first barriers aren't those of the whole molecule. Whether a search finds such a form is partly chance, and can make similar precursors' binding differ by over 2 eV. The precursor's carbon has no sink in the model's main runs, so any that stays shuts the face, and limits the growth by assumption. A lack of deposition by the precursor alone, or a window's upper end, is therefore no sign that it's stable. In the other limit, if its carbon can also become graphite with no barrier, which may be too easy, the precursor alone still stops up to 650 °C in rev-vdW-DF2. Other residues, or fragments that don't reach bare C, can still shut the face, so that is no sign of stability either. Near or below the simulated amounts of O*, DFT's layers rebuild the face or react, so their saturation is unsure, and a real face may go on reacting."}, {"member": "[Cu(Me-amd)]2", "note": "As the precursor lands, a ligand already lets go of much of its hold on the metal, so its binding includes that, and its first barriers aren't those of the whole molecule. Whether a search finds such a form is partly chance, and can make similar precursors' binding differ by over 2 eV. The precursor's carbon has no sink in the model's main runs, so any that stays shuts the face, and limits the growth by assumption. A lack of deposition by the precursor alone, or a window's upper end, is therefore no sign that it's stable. Only bare C atoms and chains become graphite, so any other fragments can jam the face, and delay that by over 100 K. Near or below the simulated amounts of N*, DFT's layers rebuild the face or react, so their saturation is unsure, and a real face may go on reacting.", "rev-vdW-DF2": 398.0, "r²SCAN+rVV10": 348.0, "optB88-vdW": 398.0, "RPBE": 698.0}, {"member": "[Cu(iPr-amd)]2", "note": "No temperature can be given in RPBE. Perhaps lower in rev-vdW-DF2, r²SCAN+rVV10 and optB88-vdW. As the precursor lands, a ligand already lets go of much of its hold on the metal, so its binding includes that, and its first barriers aren't those of the whole molecule. Whether a search finds such a form is partly chance, and can make similar precursors' binding differ by over 2 eV. The precursor's carbon has no sink in the model's main runs, so any that stays shuts the face, and limits the growth by assumption. A lack of deposition by the precursor alone, or a window's upper end, is therefore no sign that it's stable. In the other limit, if its carbon can also become graphite with no barrier, which may be too easy, the precursor alone first goes on depositing at 50 °C in rev-vdW-DF2. Only bare C atoms and chains become graphite, so any other fragments can jam the face, and delay that by over 100 K. Near or below the simulated amounts of N*, DFT's layers rebuild the face or react, so their saturation is unsure, and a real face may go on reacting.", "rev-vdW-DF2": 323.0, "r²SCAN+rVV10": 323.0, "optB88-vdW": 323.0}], "agreement": {"margin": 25.0, "all methods but RPBE": {"on_each_member's_sign": {"agree": 7, "disagree": 0}, "on_each_pair's_order": {"agree": 11, "disagree": 0, "too_close_to_tell": 10}}, "all methods": {"on_each_member's_sign": {"agree": 7, "disagree": 0}, "on_each_pair's_order": {"agree": 11, "disagree": 0, "too_close_to_tell": 10}}, "r²SCAN+rVV10 against rev-vdW-DF2": {"on_each_member's_sign": {"agree": 7, "disagree": 0}, "on_each_pair's_order": {"agree": 11, "disagree": 0, "too_close_to_tell": 10}, "mean_difference": -7.14, "mean_absolute_difference_as_percent_of_the_mean_size": 1.6, "mean_absolute_difference_in_changes_between_members_as_percent_of_their_mean_size": 7.6}, "optB88-vdW against rev-vdW-DF2": {"on_each_member's_sign": {"agree": 7, "disagree": 0}, "on_each_pair's_order": {"agree": 15, "disagree": 0, "too_close_to_tell": 6}, "mean_difference": 0.0, "mean_absolute_difference_as_percent_of_the_mean_size": 0.0, "mean_absolute_difference_in_changes_between_members_as_percent_of_their_mean_size": 0.0}}}, {"quantity": "the width of the film's window of self-limited growth up to 400 °C, in K (25 for each temperature in it)", "methods_and_checks": ["Our own mean-field simulations of thermal ALD on one face of the film, every 25 °C from 50 to 650 °C, with rate constants from plane-wave DFT: rev-vdW-DF2's structures and vibrations, and each functional's single points. Doses are 10 Pa of the precursor for 2 s and 100 Pa of each co-reactant for 10 s. optB88-vdW is close kin to rev-vdW-DF2, and RPBE has no dispersion, which can give a molecule a false barrier to landing. The model has only the film's own surface and buries free carbon only where a quantity says so, so it can miss the decomposition that ends a real window. It assumes that by-products never return, so that an uphill cycle can run, that a dose of Si or B limits itself, and that just one layer of a compound film can react in a cycle, and mixes freely. It also assumes that H and a co-reactant's own species don't crowd the precursor's, though in DFT's layers they do. Many windows rest on that, so a note gives rev-vdW-DF2's value with shared crowding where it differs. Each cycle has its own list of steps, whose choice can change a carbon-bearing precursor's growth hundreds of times, and decide whether there is any. A full layer can jam, since a step's products need their whole size in it, which can give a false lack of growth. Growth counts as the film's where it's near its composition, the precursor doesn't go on depositing with its residues, and no one foreign solid stays favoured, with over one atom a nm² of its foreign elements on the face, through all the doses (in unlimited growth, the precursor's) of the last cycle, or of most of the last ones where they swing. One usually is after some dose, so a real film may be impure. Growth doesn't count as self-limited where a longer dose of the precursor, or of a co-reactant with Al or Zn, was found to raise the deposit steeply, to several layers. All four functionals put every checked deposition from a halide, a carbonyl or RuO4 too far uphill, by about half of its enthalpy's mean size, so a lack of growth, or etching, may be false even where they agree. This model missed our pass mark against published processes (70% of each outcome right, and temperatures within 50 K, better than guessing their median and 75% in order). So did an earlier version, whose cases guided its changes. It ran at its own doses, on flat faces, and is fitted to no case, but wasn't built blind to any. Growth counted, self-limited or not, at any temperature that the paper tried, unless one foreign solid stayed favoured. The figures are rev-vdW-DF2's. Its new cases are too few for a pass. Of 6 processes that grew the metal, it grew it in 3, but all of those are just old cases with one more dose. In 6 that grew an oxide or a nitride, it grew no metal, but nothing else either. For 7 precursors, its temperatures of decomposition were a mean 219 K from the published ones (42% of the absolute temperature; +162 K with its sign), or 120 K (23%; +40 K) if their carbon can become graphite, against 85 K for guessing their median. Many of the published ones are only upper bounds, and one is disputed. On the old cases, which are no test of the changes, it grew the metal in 19 of the 24 that did (RPBE in 4, and rev-vdW-DF2 in 2 if every adsorbate crowds every other), and wrongly in 3 of the 11 that didn't. It was off by 78 K (16%; +58 K) in 18 lowest reported temperatures of growth, against 47 K for guessing, and by 267 K (50%; +255 K) in 8 of decomposition, or 126 K (24%; +37 K) with graphite, against 86 K. Temperatures outside 50 to 650 °C count as those ends, and without graphite 9 of the 15 precursors didn't decompose below 650 °C. Most of the processes that grew the metal burn the ligands of Ru, Rh or Ir, and none confirms the model's growth from a chloride, or of a silicide or an aluminide. The model also missed our pass mark on published processes for Co, Cu, Ni, Pt, W and four nitrides, with no silicide or aluminide among them. They were listed beforehand, but the model was then changed after runs on closely related cycles, and a few weren't calculated. In rev-vdW-DF2 it grew the metal in 13 of 15 that did (7 if every adsorbate crowds every other, and 4 in RPBE), though two of those were only a Cu precursor's own decomposition. The count stayed at 13 until more of nitrogen's steps were added, which made it 14, but that came after these results had been seen, so the gain is no test. It grew the metal in just 2 of 12 more that had been set aside as poorer tests. It grew a conducting nitride in 2 of 10 that did, and only from 450 °C. Of 28 that gave an oxide, another nitride or nothing, it wrongly grew the conductor in 11 (4 with that crowding), and nothing in 14. With O₂ or O₃ as the only co-reactant, all 12 processes of Co, Cu, Ni and W really gave oxides, but it gave the metal in 7. It was off by a mean 122 K (23% of the absolute temperature; +89 K with its sign) in 11 lowest reported temperatures of growth, most of all on the nitrides, against 79 K for guessing their median. In 11 temperatures of decomposition, many only bounds and none on Cu or Ni, it was off by 264 K (51%; +264 K), or 135 K (26%; +84 K) with graphite, against 66 K. Those figures count as 650 °C the 2 that didn't grow below that, and the 7 that didn't decompose (1 with graphite)."], "members": [{"member": "Cu(P(CH3)3)(acac)", "note": "That run has only the shared steps, and may crowd the precursor's own O, N or Si differently, so either result may be false. The precursor's carbon has no sink in the model's main runs, so any that stays shuts the face, and limits the growth by assumption. A lack of deposition by the precursor alone, or a window's upper end, is therefore no sign that it's stable. In the other limit, if its carbon can also become graphite with no barrier, which may be too easy, the precursor alone first goes on depositing at 50 °C in rev-vdW-DF2. Only bare C atoms and chains become graphite, so any other fragments can jam the face, and delay that by over 100 K. Near or below the simulated amounts of O*, DFT's layers rebuild the face or react, so their saturation is unsure, and a real face may go on reacting.", "rev-vdW-DF2": 0.0, "r²SCAN+rVV10": 0.0, "optB88-vdW": 0.0, "RPBE": 0.0}, {"member": "Cu(P(CH3)3)Cp", "note": "With shared crowding, 25 K. At 300 °C rev-vdW-DF2 favours solid C after Cu(P(CH3)3)Cp, by 1.86 eV an atom; and CuO after H2O2, by 0.28 eV an atom. The model keeps such atoms on top, for another dose to remove, so a real film may be less pure, or that solid. As the precursor lands, a ligand already lets go of much of its hold on the metal, so its binding includes that, and its first barriers aren't those of the whole molecule. Whether a search finds such a form is partly chance, and can make similar precursors' binding differ by over 2 eV. The precursor's carbon has no sink in the model's main runs, so any that stays shuts the face, and limits the growth by assumption. A lack of deposition by the precursor alone, or a window's upper end, is therefore no sign that it's stable. In the other limit, if its carbon can also become graphite with no barrier, which may be too easy, the precursor alone first goes on depositing at 400 °C in rev-vdW-DF2. Only bare C atoms and chains become graphite, so any other fragments can jam the face, and delay that by over 100 K. Near or below the simulated amounts of O*, DFT's layers rebuild the face or react, so their saturation is unsure, and a real face may go on reacting.", "rev-vdW-DF2": 225.0, "r²SCAN+rVV10": 175.0, "RPBE": 0.0}, {"member": "Cu(acac)2", "note": "With shared crowding, 0 K. At 250 °C rev-vdW-DF2 favours solid C after Cu(acac)2, by 1.55 eV an atom; and CuO after H2O2, by 0.22 eV an atom. The model keeps such atoms on top, for another dose to remove, so a real film may be less pure, or that solid. At 275 to 325 °C in rev-vdW-DF2; 300 to 350 °C in r²SCAN+rVV10; 325 to 350 °C in optB88-vdW the deposit rises in step with the precursor's dose, though the precursor alone deposits almost nothing. That run has only the shared steps, and may crowd the precursor's own O, N or Si differently, so either result may be false. As the precursor lands, a ligand already lets go of much of its hold on the metal, so its binding includes that, and its first barriers aren't those of the whole molecule. Whether a search finds such a form is partly chance, and can make similar precursors' binding differ by over 2 eV. The precursor's carbon has no sink in the model's main runs, so any that stays shuts the face, and limits the growth by assumption. A lack of deposition by the precursor alone, or a window's upper end, is therefore no sign that it's stable. In the other limit, if its carbon can also become graphite with no barrier, which may be too easy, the precursor alone first goes on depositing at 450 °C in rev-vdW-DF2. Only bare C atoms and chains become graphite, so any other fragments can jam the face, and delay that by over 100 K. Near or below the simulated amounts of O*, DFT's layers rebuild the face or react, so their saturation is unsure, and a real face may go on reacting.", "rev-vdW-DF2": 100.0, "r²SCAN+rVV10": 50.0, "RPBE": 0.0}, {"member": "Cu(dmap)2", "note": "Published ALD with this precursor runs at 80 to 175 °C, so any deposition by itself there, and the unlimited growth that follows from it, are probably false. As the precursor lands, a ligand already lets go of much of its hold on the metal, so its binding includes that, and its first barriers aren't those of the whole molecule. Whether a search finds such a form is partly chance, and can make similar precursors' binding differ by over 2 eV. The precursor's carbon has no sink in the model's main runs, so any that stays shuts the face, and limits the growth by assumption. A lack of deposition by the precursor alone, or a window's upper end, is therefore no sign that it's stable. In the other limit, if its carbon can also become graphite with no barrier, which may be too easy, the precursor alone first goes on depositing at 50 °C in rev-vdW-DF2. Only bare C atoms and chains become graphite, so any other fragments can jam the face, and delay that by over 100 K. Near or below the simulated amounts of O*, DFT's layers rebuild the face or react, so their saturation is unsure, and a real face may go on reacting.", "rev-vdW-DF2": 0.0, "r²SCAN+rVV10": 0.0, "optB88-vdW": 0.0, "RPBE": 0.0}, {"member": "Cu(hfac)(cod)", "note": "With shared crowding, 0 K. At 325 °C rev-vdW-DF2 favours solid C after Cu(hfac)(cod), by 1.33 eV an atom; and CuO after H2O2, by 0.27 eV an atom. The model keeps such atoms on top, for another dose to remove, so a real film may be less pure, or that solid. As the precursor lands, a ligand already lets go of much of its hold on the metal, so its binding includes that, and its first barriers aren't those of the whole molecule. Whether a search finds such a form is partly chance, and can make similar precursors' binding differ by over 2 eV. The precursor's carbon has no sink in the model's main runs, so any that stays shuts the face, and limits the growth by assumption. A lack of deposition by the precursor alone, or a window's upper end, is therefore no sign that it's stable. In the other limit, if its carbon can also become graphite with no barrier, which may be too easy, the precursor alone first goes on depositing at 50 °C in rev-vdW-DF2. Only bare C atoms and chains become graphite, so any other fragments can jam the face, and delay that by over 100 K. Growth counts as self-limited at 225 to 650 °C in optB88-vdW, though it's unlimited at a lower temperature. Only thresholds tell the two apart, so it may still rise in step with the dose. At 250 °C in r²SCAN+rVV10 the cycles don't settle, but swing, and their mean is given. Such swings need the model's uniform layer, and may not be real. Near or below the simulated amounts of O*, DFT's layers rebuild the face or react, so their saturation is unsure, and a real face may go on reacting.", "r²SCAN+rVV10": 150.0, "RPBE": 0.0}, {"member": "Cu(hfac)(vtms)", "note": "With shared crowding, 0 K. At 325 °C rev-vdW-DF2 favours solid C after Cu(hfac)(vtms), by 1.98 eV an atom; and CuO after H2O2, by 0.27 eV an atom. The model keeps such atoms on top, for another dose to remove, so a real film may be less pure, or that solid. The precursor's carbon has no sink in the model's main runs, so any that stays shuts the face, and limits the growth by assumption. A lack of deposition by the precursor alone, or a window's upper end, is therefore no sign that it's stable. In the other limit, if its carbon can also become graphite with no barrier, which may be too easy, the precursor alone still stops up to 650 °C in rev-vdW-DF2. Other residues, or fragments that don't reach bare C, can still shut the face, so that is no sign of stability either. Near or below the simulated amounts of O*, DFT's layers rebuild the face or react, so their saturation is unsure, and a real face may go on reacting.", "RPBE": 0.0}, {"member": "Cu(hfac)2", "note": "With shared crowding, 0 K. At 325 °C rev-vdW-DF2 favours solid C after Cu(hfac)2, by 2.03 eV an atom; and CuO after H2O2, by 0.27 eV an atom. The model keeps such atoms on top, for another dose to remove, so a real film may be less pure, or that solid. As the precursor lands, a ligand already lets go of much of its hold on the metal, so its binding includes that, and its first barriers aren't those of the whole molecule. Whether a search finds such a form is partly chance, and can make similar precursors' binding differ by over 2 eV. The precursor's carbon has no sink in the model's main runs, so any that stays shuts the face, and limits the growth by assumption. A lack of deposition by the precursor alone, or a window's upper end, is therefore no sign that it's stable. In the other limit, if its carbon can also become graphite with no barrier, which may be too easy, the precursor alone still stops up to 650 °C in rev-vdW-DF2. Other residues, or fragments that don't reach bare C, can still shut the face, so that is no sign of stability either. Near or below the simulated amounts of O*, DFT's layers rebuild the face or react, so their saturation is unsure, and a real face may go on reacting.", "rev-vdW-DF2": 175.0, "optB88-vdW": 150.0, "RPBE": 0.0}, {"member": "[Cu(Me-amd)]2", "note": "As the precursor lands, a ligand already lets go of much of its hold on the metal, so its binding includes that, and its first barriers aren't those of the whole molecule. Whether a search finds such a form is partly chance, and can make similar precursors' binding differ by over 2 eV. The precursor's carbon has no sink in the model's main runs, so any that stays shuts the face, and limits the growth by assumption. A lack of deposition by the precursor alone, or a window's upper end, is therefore no sign that it's stable. Only bare C atoms and chains become graphite, so any other fragments can jam the face, and delay that by over 100 K. Near or below the simulated amounts of N* and O*, DFT's layers rebuild the face or react, so their saturation is unsure, and a real face may go on reacting.", "rev-vdW-DF2": 0.0, "r²SCAN+rVV10": 0.0, "optB88-vdW": 0.0, "RPBE": 0.0}, {"member": "[Cu(iPr-amd)]2", "note": "As the precursor lands, a ligand already lets go of much of its hold on the metal, so its binding includes that, and its first barriers aren't those of the whole molecule. Whether a search finds such a form is partly chance, and can make similar precursors' binding differ by over 2 eV. The precursor's carbon has no sink in the model's main runs, so any that stays shuts the face, and limits the growth by assumption. A lack of deposition by the precursor alone, or a window's upper end, is therefore no sign that it's stable. In the other limit, if its carbon can also become graphite with no barrier, which may be too easy, the precursor alone first goes on depositing at 50 °C in rev-vdW-DF2. Only bare C atoms and chains become graphite, so any other fragments can jam the face, and delay that by over 100 K. At 250 °C in optB88-vdW the cycles don't settle, but swing, and their mean is given. Such swings need the model's uniform layer, and may not be real. Near or below the simulated amounts of N* and O*, DFT's layers rebuild the face or react, so their saturation is unsure, and a real face may go on reacting.", "rev-vdW-DF2": 0.0, "r²SCAN+rVV10": 0.0, "optB88-vdW": 0.0, "RPBE": 0.0}]}]}